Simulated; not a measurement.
{"title": "Hydrogen transfer between ligands, on hydroxylated α-Al₂O₃(0001), with 15.3 bridging OH per nm²: first AlMe₃ monomer binds at O–H and loses Me as CH₄; and in this step one grafted Me takes a hydrogen from another and leaves as CH₄", "sort": "hydrogen transfer between ligands", "process": "Steps of this sort occur in a precursor's thermal decomposition, as in chemical vapour deposition. These molecules and this surface are one of many combinations that were calculated for comparison, and need not be a working process.", "equation": "O–AlMe₂* → O–Al(CH₂)* + CH₄", "notation": "A star marks what is bound to the surface. The atoms before a grafted atom count the surface's hydrogens that its ligands have taken, and it may be bonded to more. Me is methyl.", "surface": "hydroxylated α-Al₂O₃(0001), with 15.3 bridging OH per nm², carrying the product of O–H* + AlMe₃ → O–AlMe₂* + CH₄. Its Al atom is bonded to one O and one OH of the face's own", "molecules": ["AlMe₃, trimethylaluminium (TMA)", "CH₄, methane"], "series": [{"series": "on several surfaces: first AlMe₃ monomer binds at X–H and loses Me as CH₄; and in this step one grafted Me takes a hydrogen from another and leaves as CH₄", "what_changes": "the surface", "here": "hydroxylated α-Al₂O₃(0001), with 15.3 bridging OH per nm²"}], "method": {"slab": "The slab was cut from the bulk crystal, with 4 Al–O₃–Al layers, of which the lowest is held. Each outer Al was replaced by three H. Its back is bare and relaxed. The cell has r²SCAN+rVV10's own lattice constants. For this record DFT relaxed all but the 35 held atoms of the slab's 162 (Al₅₀C₂H₂₆O₈₄), in a periodic cell of 12.58 by 12.58 Å at 120° (1.37 nm²) that is 22.5 Å high.", "dft": "Plane-wave PAW DFT in our DFT code, with a cutoff of 540 eV (around which the plane waves fade out), the Γ point alone, Gaussian smearing of 0.01 eV and a dipole correction. Each gas is one molecule in a box, at the same cutoff. Structures were converged on r²SCAN+rVV10's own forces, to 0.03 eV/Å unless a doubt says otherwise, by our optimiser, in which a learned potential only chooses the next point. Each energy is then a single point with a search for lower electronic states, magnetic ones included. The values in HSE06-D3(BJ), rev-vdW-DF2, RPBE and ωB97M-V are such single points on r²SCAN+rVV10's structures, and not those methods' own minima or saddles. RPBE has no dispersion term, so can put a state that dispersion binds, as it does a large adsorbed molecule, far too high.", "search": "Paths were searched with the potential PET-MAD (PET-MAD-S 1.6, learned from r²SCAN without spin), with D3(BJ) added. From 2 choices of reacting atoms it relaxed 193 poses with the bonds half made, tried to climb from 6 of them to saddles, and drove the bonds from 20 other starts, and found 6 paths, repeats included. A second learned potential made 121 further searches for saddles. The path that is given began as the second potential's proposal. 4 of the lowest paths were then tried in DFT. The record gives one that runs downhill from the gas if there is one, and otherwise the lowest, preferring those without side reactions. Each saddle has a negative curvature in DFT, and was followed down on both sides. A lower path, or another reaction altogether, may exist.", "zero_point_terms": "They are harmonic, from the vibrations of 12 atoms at and around the reacting bonds, with all the others held. Each is for r²SCAN+rVV10's own states, and needn't suit a method whose value is between others."}, "known_errors": ["This sort of step hasn't been checked against measurements. Where 17 of our saddles' energies from the gas were set against experiments, mostly for small molecules on silicon and metals, r²SCAN+rVV10 was off by 0.38 eV on average (70% of their mean size), and too low in 16. On the same structures the error was 0.30 eV (55%) in rev-vdW-DF2, 0.28 eV (51%) in RPBE.", "In 97 random steps of this kind, searched with one potential, a second search with twice the tries found a path more than 0.1 eV lower, or one with no barrier, in 16, where barriers averaged 0.9 eV. Three slower ones hadn't ended, and neither search can find a mechanism that wasn't among its routes.", "On our structures, mostly of non-metals, VASP's single points repeated 133 of r²SCAN+rVV10's barriers to 0.008 eV on average (1% of their mean size), and 159 reaction energies to 0.012 eV (1%). A finer k-mesh moved such values by under 0.01 eV on average (under 1%), and by 0.17 eV at most.", "Energies are electronic ones, extrapolated to no smearing, with no zero-point, thermal or entropy terms and no spin–orbit coupling. They hold for this slab and coverage, and the slab's size wasn't varied for this case."], "reacting_bonds": {"site_and_mechanism": "from a CH₃ bonded to one Al", "bonds_to_form": ["H160–C155"], "bonds_to_break": ["C159–H160", "Al154–C155"]}, "outcome": "One saddle was found on the path.", "values": [{"quantity": "barrier", "definition": "The energy of the saddle less that of the surface before the step. The path itself starts 0.04 eV above the latter, and no barrier between those two was calculated.", "eV": {"r²SCAN+rVV10": 2.89, "HSE06-D3(BJ)": 2.94, "rev-vdW-DF2": 2.8, "RPBE": 2.9, "ωB97M-V": 3.1}, "agreement": "The slab's 4 methods with dispersion span 0.30 eV, or 10% of r²SCAN+rVV10's value.", "zero_point_term_to_add_eV": {"r²SCAN+rVV10": -0.14}}, {"quantity": "reverse barrier", "definition": "The energy of the saddle less that of the path's end.", "eV": {"r²SCAN+rVV10": 1.04, "HSE06-D3(BJ)": 1.08, "rev-vdW-DF2": 1.09, "RPBE": 1.22, "ωB97M-V": 1.21}, "agreement": "The slab's 4 methods with dispersion span 0.17 eV, or 16% of r²SCAN+rVV10's value.", "zero_point_term_to_add_eV": {"r²SCAN+rVV10": -0.09}}, {"quantity": "reaction energy", "definition": "The energy of the products apart less that of the surface before the step. It's negative where the step releases energy. The surface after was relaxed from this path's end, and may not be in its lowest form.", "eV": {"r²SCAN+rVV10": 2.05, "HSE06-D3(BJ)": 2.07, "rev-vdW-DF2": 1.87, "RPBE": 1.59, "ωB97M-V": 2.1}, "agreement": "The slab's 4 methods with dispersion agree on the sign, and span 0.23 eV, or 11% of r²SCAN+rVV10's value. RPBE, without dispersion, has the same sign as r²SCAN+rVV10.", "zero_point_term_to_add_eV": {"r²SCAN+rVV10": -0.09}}, {"quantity": "reaction energy before anything leaves", "definition": "The energy of the path's end less that of the surface before the step.", "eV": {"r²SCAN+rVV10": 1.85, "HSE06-D3(BJ)": 1.86, "rev-vdW-DF2": 1.71, "RPBE": 1.68, "ωB97M-V": 1.89}, "agreement": "The slab's 4 methods with dispersion agree on the sign, and span 0.18 eV, or 10% of r²SCAN+rVV10's value. RPBE, without dispersion, has the same sign as r²SCAN+rVV10.", "zero_point_term_to_add_eV": {"r²SCAN+rVV10": -0.06}}, {"quantity": "desorption energy of what leaves", "definition": "The energy of the products apart less that of the path's end. It includes the surface's relaxation afterwards, and no barrier to it was searched for.", "eV": {"r²SCAN+rVV10": 0.2, "HSE06-D3(BJ)": 0.22, "rev-vdW-DF2": 0.16, "RPBE": -0.09, "ωB97M-V": 0.21}, "agreement": "The slab's 4 methods with dispersion agree on the sign, and span 0.06 eV, or 30% of r²SCAN+rVV10's value. RPBE, without dispersion, has the opposite sign to r²SCAN+rVV10.", "zero_point_term_to_add_eV": {"r²SCAN+rVV10": -0.04}}], "rate_constants": {"about": "log₁₀ of rates in s⁻¹ over one saddle at one site, by harmonic transition-state theory. Each takes its method's energies, and r²SCAN+rVV10's quantum vibrations of the atoms that the zero-point terms cover, with those under 50 cm⁻¹ raised to that. The spread is that of the methods with dispersion. It isn't the whole error, since tunnelling, other paths, anharmonic motion and the other atoms' entropy are left out. None is given where a barrier is too low for the theory, or from a molecule that the method binds by under 3kT. They haven't been checked against measurements, and aren't rates of growth or etching.", "tables": [{"of": "From the surface before the step over the saddle.", "rates": [{"celsius": 100, "log10_per_second": {"r²SCAN+rVV10": -24.5, "HSE06-D3(BJ)": -25.2, "rev-vdW-DF2": -23.2, "RPBE": -24.6, "ωB97M-V": -27.3}, "spread_in_decades": 4.1}, {"celsius": 200, "log10_per_second": {"r²SCAN+rVV10": -16.6, "HSE06-D3(BJ)": -17.1, "rev-vdW-DF2": -15.6, "RPBE": -16.7, "ωB97M-V": -18.8}, "spread_in_decades": 3.2}, {"celsius": 300, "log10_per_second": {"r²SCAN+rVV10": -11.4, "HSE06-D3(BJ)": -11.9, "rev-vdW-DF2": -10.6, "RPBE": -11.5, "ωB97M-V": -13.3}, "spread_in_decades": 2.7}, {"celsius": 400, "log10_per_second": {"r²SCAN+rVV10": -7.8, "HSE06-D3(BJ)": -8.2, "rev-vdW-DF2": -7.1, "RPBE": -7.9, "ωB97M-V": -9.4}, "spread_in_decades": 2.3}]}, {"of": "Backwards from the path's end over the saddle. The molecule can desorb instead, so this doesn't rank gases by how readily they react.", "rates": [{"celsius": 100, "log10_per_second": {"r²SCAN+rVV10": -1.7, "HSE06-D3(BJ)": -2.3, "rev-vdW-DF2": -2.4, "RPBE": null, "ωB97M-V": -4.0}, "spread_in_decades": 2.3}, {"celsius": 200, "log10_per_second": {"r²SCAN+rVV10": 0.9, "HSE06-D3(BJ)": 0.4, "rev-vdW-DF2": null, "RPBE": null, "ωB97M-V": -0.9}}, {"celsius": 300, "log10_per_second": {"r²SCAN+rVV10": 2.6, "HSE06-D3(BJ)": 2.2, "rev-vdW-DF2": null, "RPBE": null, "ωB97M-V": 1.1}}, {"celsius": 400, "log10_per_second": {"r²SCAN+rVV10": null, "HSE06-D3(BJ)": 3.5, "rev-vdW-DF2": null, "RPBE": null, "ωB97M-V": 2.5}}]}]}, "notes": ["A separate search over sites and conformers found no product of this equation alone that lies more than 0.05 eV below this path's."], "states": {"about": "All of these are r²SCAN+rVV10's, unless a key names another method. An atom's number is its place in the cell, and a bonded neighbour is any atom within about 1.3 times the sum of the covalent radii, which at a saddle can be a mere contact. Energies count from the surface before the step, with any arriving gas far away. An imaginary wavenumber is from DFT's curvature along a direction that the optimiser's model gave, so its size is a lower limit. Stiff vibrations are the harmonic ones above 1300 cm⁻¹, of the atoms around the reacting bonds alone. A slab's gap and edges are those of the whole thin slab at its k-points, surface states and underside included, so they aren't the material's own. Where a molecule has no bound empty level, its LUMO is a state of its box. The dipole is the whole cell's, and is positive where its positive end is on top.", "in_order": [{"state": "the surface before the step", "is": "a minimum", "energy_eV": 0.0, "lengths_Å": {"H160–C155": 3.01, "C159–H160": 1.09, "Al154–C155": 1.99}, "bonded_neighbours_Å": {"Al154": "O114 1.78, O128 1.89, C155 1.99, C159 2.01", "C155": "H158 1.09, H157 1.10, H156 1.10, Al154 1.99", "C159": "H160 1.09, H162 1.10, H161 1.10, Al154 2.01", "H160": "C159 1.09"}, "bader_charges_e": {"Al154": 2.47, "C155": -0.7, "C159": -0.71, "H160": -0.01}, "gap_eV": {"r²SCAN+rVV10": 5.01, "HSE06-D3(BJ)": 5.56}, "band_edges_from_the_vacuum_eV": {"r²SCAN+rVV10": {"highest_filled": -5.92, "lowest_empty": -0.91}, "HSE06-D3(BJ)": {"highest_filled": -6.51, "lowest_empty": -0.95}}, "dipole_e_Å": 0.41}, {"state": "the path's start", "is": "a minimum", "energy_eV": 0.04, "lengths_Å": {"H160–C155": 3.13, "C159–H160": 1.09, "Al154–C155": 2.01}}, {"state": "the saddle", "is": "a saddle", "energy_eV": 2.89, "lengths_Å": {"H160–C155": 1.37, "C159–H160": 1.55, "Al154–C155": 2.42}, "angles_deg": {"C159–H160–C155": 148, "Al154–C155–H160": 49}, "imaginary_wavenumber_per_cm": 1332, "bonded_neighbours_Å": {"Al154": "O114 1.79, O128 1.95, O121 1.99, H160 1.84, C159 1.87, C155 2.42", "C155": "H158 1.09, H157 1.09, H156 1.10, H160 1.37, Al154 2.42", "C159": "H161 1.09, H162 1.10, Al154 1.87", "H160": "C155 1.37, Al154 1.84"}, "bader_charges_e": {"Al154": 2.47, "C155": -0.41, "C159": -1.18, "H160": 0.2}, "gap_eV": {"r²SCAN+rVV10": 2.07, "HSE06-D3(BJ)": 2.49}, "dipole_e_Å": -0.2, "other_bonds_since_the_reactants": "O121–Al154 formed"}, {"state": "the path's end", "is": "a minimum", "energy_eV": 1.85, "lengths_Å": {"H160–C155": 1.09, "C159–H160": 3.17, "Al154–C155": 4.13}, "bonded_neighbours_Å": {"Al154": "O114 1.80, O121 1.91, O128 1.91, C159 1.84", "C155": "H158 1.09, H160 1.09, H157 1.09, H156 1.09", "C159": "H161 1.09, H162 1.09, Al154 1.84", "H160": "C155 1.09"}, "bader_charges_e": {"Al154": 2.38, "C155": -0.03, "C159": -1.35, "H160": 0.01}, "gap_eV": {"r²SCAN+rVV10": 1.77, "HSE06-D3(BJ)": 2.16}, "dipole_e_Å": -0.27, "other_bonds_since_the_reactants": "O121–Al154 formed"}, {"state": "the surface after the step", "is": "a minimum", "stiff_vibrations_per_cm": [1354, 3020, 3087, 3440], "bonded_neighbours_Å": {"Al154": "O114 1.81, O128 1.90, O121 1.91, C159 1.85", "C159": "H162 1.09, H161 1.10, Al154 1.85"}, "bader_charges_e": {"Al154": 2.35, "C159": -1.32}, "gap_eV": {"r²SCAN+rVV10": 1.94, "HSE06-D3(BJ)": 2.33}, "band_edges_from_the_vacuum_eV": {"r²SCAN+rVV10": {"highest_filled": -3.53, "lowest_empty": -1.59}, "HSE06-D3(BJ)": {"highest_filled": -3.87, "lowest_empty": -1.54}}, "dipole_e_Å": -0.26, "other_bonds_since_the_reactants": "O121–Al154 formed"}, {"state": "the leaving gas", "is": "a molecule of CH₄", "lengths_Å": {"H160–C155": 1.09}, "bonded_neighbours_Å": {"C155": "H160 1.09, H156 1.09, H158 1.09, H157 1.09", "H160": "C155 1.09"}, "bader_charges_e": {"C155": 0.02, "H160": -0.01}, "homo_lumo_gap_eV": {"r²SCAN+rVV10": 9.74, "HSE06-D3(BJ)": 10.18}}]}, "structures": {"about": "Positions in Å of the reacting groups and the atoms that hold them, with the vacuum along +z. The slab is periodic in its plane, so two bonded atoms may be printed a cell apart. The minima and saddles are r²SCAN+rVV10's.", "the path's start": "O114 1.63 6.58 12.64; O121 0.71 4.29 12.53; O128 3.27 4.64 12.79; Al154 2.18 5.62 14.05; C155 3.45 6.64 15.21; H156 3.37 7.73 15.09; H157 4.52 6.38 15.09; H158 3.24 6.44 16.27; C159 1.02 4.58 15.28; H160 1.26 4.72 16.34; H161 -0.03 4.88 15.14; H162 1.05 3.50 15.08", "the saddle": "O114 1.60 6.56 12.61; O121 0.73 4.28 12.56; O128 3.20 4.65 12.70; Al154 1.81 5.32 13.88; C155 3.53 6.25 15.30; H156 3.16 7.22 14.94; H157 4.53 6.07 14.90; H158 3.61 6.36 16.38; C159 1.45 4.36 15.45; H160 2.83 5.08 15.39; H161 1.29 4.84 16.42; H162 0.96 3.38 15.43", "the path's end": "O114 1.60 6.53 12.60; O121 0.72 4.26 12.59; O128 3.24 4.68 12.62; Al154 1.84 5.22 13.81; C155 5.16 6.80 15.68; H156 4.37 7.56 15.70; H157 5.94 7.09 14.98; H158 5.58 6.72 16.68; C159 1.93 4.34 15.42; H160 4.71 5.85 15.40; H161 2.77 4.50 16.10; H162 1.02 4.23 16.02"}, "run_times": ["search for the lowest product with the learned potential PET-MAD and D3(BJ), 2 runs (162 to 167 atoms): 564 to 655 s each on 16 vCPUs (AMD EPYC).", "first guesses at the step's saddles with the learned potential PET-MAD and D3(BJ), 2 runs (162 to 167 atoms): 403 to 844 s each on 16 vCPUs (AMD EPYC, Intel Xeon).", "relaxations with a learned potential, and not DFT, 2 runs (157 to 162 atoms): 12 to 44 s each on one shared H100.", "checks of the proposed structures with the learned potential PET-MAD and D3(BJ), 3 runs (162 to 167 atoms): 36 to 291 s each on 8 vCPUs (AMD EPYC).", "r²SCAN+rVV10 relaxation in our DFT code, with the learned potential PET-MAD choosing the steps, 11 runs (154 to 162 atoms): 33 to 1,138 s each on 16 vCPUs (AMD EPYC, Intel Xeon).", "r²SCAN+rVV10 single point in our DFT code, with a search for lower electronic states, 15 runs (154 to 162 atoms): 41 to 342 s each on 16 vCPUs (AMD EPYC, Intel Xeon, Intel Xeon 6975P-C).", "r²SCAN+rVV10 relaxation of a molecule in our DFT code, with the learned potential PET-MAD choosing the steps, 3 runs (5 to 13 atoms): 14 to 27 s each on 8 vCPUs (AMD EPYC).", "r²SCAN+rVV10 single point of a molecule in our DFT code, with a search for lower electronic states, 3 runs (5 to 13 atoms): 15 to 34 s each on 8 vCPUs (AMD EPYC).", "search for the step's paths with the learned potential PET-MAD and D3(BJ) (162 atoms): 4,450 s on 16 vCPUs (Intel Xeon).", "searches for saddles and their ends with a learned potential, and not DFT, 3 runs (162 atoms): 8 to 263 s each on one shared H100.", "turning groups about their bonds, with no energies: 3 s on 4 vCPUs (AMD EPYC).", "r²SCAN+rVV10 search for saddles and their ends in our DFT code, with the learned potential PET-MAD choosing the steps (162 atoms): 7,024 s on 16 vCPUs (Intel Xeon).", "rev-vdW-DF2 single point of a molecule in our DFT code, with a search for lower electronic states (5 atoms): 10 s on 8 vCPUs (AMD EPYC).", "RPBE single point of a molecule in our DFT code, with a search for lower electronic states (5 atoms): 9 s on 8 vCPUs (AMD EPYC).", "HSE06-D3(BJ) single point of a molecule in our DFT code, with a search for lower electronic states (5 atoms): 15 s on 8 vCPUs (AMD EPYC).", "ωB97M-V single point of a molecule in our DFT code, with a search for lower electronic states (5 atoms): 40 s on 8 vCPUs (AMD EPYC).", "rev-vdW-DF2 single point in our DFT code, with a search for lower electronic states (162 atoms): 35 s on 16 vCPUs (AMD EPYC).", "RPBE single point in our DFT code, with a search for lower electronic states (162 atoms): 42 s on 16 vCPUs (Intel Xeon).", "HSE06-D3(BJ) single point in our DFT code, with a search for lower electronic states (162 atoms): 13 s on one H200.", "ωB97M-V single point in our DFT code, with a search for lower electronic states (162 atoms): 27 s on one H200.", "rev-vdW-DF2 single points on 3 structures in our DFT code, with a search for lower electronic states (162 atoms): 183 s on 16 vCPUs (AMD EPYC).", "RPBE single points on 3 structures in our DFT code, with a search for lower electronic states (162 atoms): 85 s on 16 vCPUs (AMD EPYC).", "HSE06-D3(BJ) single points on 3 structures in our DFT code, with a search for lower electronic states (162 atoms): 75 s on one H100.", "ωB97M-V single points on 3 structures in our DFT code, with a search for lower electronic states (162 atoms): 69 s on one H100.", "r²SCAN+rVV10 force constants by finite differences in our DFT code, 4 runs (157 to 162 atoms): 218 to 1,030 s each on 16 vCPUs (AMD EPYC, Intel Xeon).", "r²SCAN+rVV10 force constants by finite differences in our DFT code (5 atoms): 64 s on 8 vCPUs (AMD EPYC)."]}